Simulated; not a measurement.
{"property": "adsorption energy", "adsorbate": "Hnacnac", "adsorbate_name": "N,N'-dimethyl-2,4-pentanediimine (enamine)", "adsorbate_formula": "C7H14N2", "surface": "α-cristobalite SiO₂(101) with 4.9 single silanols per nm²", "series": ["Adsorption of Hnacnac on the metals, nitrides and oxides that meet in selective deposition, changing the surface"], "definition": "The energy of the slab with one adsorbate, less those of the relaxed clean slab and the free adsorbate, so that a negative one means binding. It has no zero-point, thermal or spin–orbit term.", "method": "Plane-wave PAW DFT, with a dipole correction and Gaussian smearing of 0.01 eV, extrapolated to none. r²SCAN+rVV10 relaxed the slabs at a cutoff of 570 eV with the Γ point. rev-vdW-DF2, RPBE-D3, HSE06-D3 and ωB97M-V are self-consistent single points on those structures, at 510 eV (570 for ωB97M-V). D3 is the dftd3 library's, with zero damping for RPBE and Becke–Johnson damping for HSE06. The free adsorbate is in a box, at Γ, relaxed from a conformer that the learned potential OrbMol chose. The DFT code's cutoffs are the middle of a smooth edge, and its single points have its search for lower electronic states. The slab's runs have no spin, and that with the adsorbate was tested for a magnetic state.", "slab": "The slab was cut from the bulk crystal, with two sheets of tetrahedra. Its lowest layers are held at the bulk's places, and their cut bonds are capped with H. Its top was annealed with the learned potential PET-MAD-S 1.6, and r²SCAN+rVV10 then chose among several forms. Its cell has 64 O, 32 Si and 16 H, and one adsorbate on one side, which is 0.61 per nm².", "search": "The learned potential PET-MAD with D3 and another learned potential proposed poses from 240 starts and 48 further moves. DFT took a few steps in 13 trials, and went on to relax 7. The search was for the whole molecule, and didn't look for its reactions, whose products may lie much lower. Starts were put in contact, so a barrier may lie between the gas and a structure here.", "known_errors": "Against 14 measured energies of small molecules on hydroxylated silica, r²SCAN+rVV10 failed our check. It missed them by 0.51 eV on average (95% of their mean), mostly binding too strongly, and changes between like cases by 0.30 eV (326%). The other methods' errors in the energies were 83% in rev-vdW-DF2, 78% in RPBE-D3, 101% in HSE06-D3 and 93% in ωB97M-V. All but one of those cases set a powder against the best site of a small patch of glass, which has deep hollows and strained Si. They leave out additions across a Si–O bond, by a rule made after the first results. On quartz, the one crystal, r²SCAN+rVV10's error was 5%. In 76 adsorptions of molecules on silicon and, less often, its oxide and nitride, mostly weak ones, the mean differences from our values corrected to CCSD(T) were 8% (0.05 eV) for r²SCAN+rVV10, 10% for rev-vdW-DF2, 12% for ωB97M-V, 15% for RPBE-D3 and 17% for HSE06-D3. In 70 random cases, two searches that were at least as thorough as this one differed by over 0.05 eV in five (by up to 1.2 eV, or about 50%), and in a sixth only one of them found a minimum with the molecule whole. So a lower structure is missed in a few per cent or more. In 25 cases, 1.3 to 2 times the area moved the energy by 0.02 eV on average (1%), and 0.19 at most. In 27 cases on nine crystalline faces, a slab half as thick again moved it by 0.01 eV on average (1%) and 0.08 at most, but on rutile TiO₂(110) the thickness moved it by up to 0.3 eV (12%).", "adsorption_energy_eV": {"r²SCAN+rVV10": -1.17, "rev-vdW-DF2": -1.07, "RPBE-D3": -1.08, "HSE06-D3": -1.19, "ωB97M-V": -1.15}, "agreement": "The 5 functionals agree on the sign. They span 0.12 eV, or 10% of r²SCAN+rVV10's value.", "lower_product_from_another_start": {"about": "So in r²SCAN+rVV10 the whole adsorbate is at best metastable. The barrier to this wasn't calculated and may be high, and other products may lie lower.", "binding": "It has become C7H15N2 (with H from the slab, with no bond to the surface). Within the slab 1 O–H bond opened.", "energy_from_the_same_zero_eV": {"r²SCAN+rVV10": -1.27, "rev-vdW-DF2": -1.23, "RPBE-D3": -1.21, "HSE06-D3": -1.24, "ωB97M-V": -1.23}}, "log10_of_the_desorption_rate_per_s": {"about": "Only an estimate, which takes the binding energy for the barrier. Its prefactor of 1e16 per second is assumed, and could be off by two or three powers of ten. Each 0.1 eV of error in the energy is about another, and r²SCAN+rVV10 mostly binds too strongly, so the true rate is probably higher, and may lie outside the range. A reaction may come first.", "150 °C": {"r²SCAN+rVV10": 2, "range_over_the_functionals": [2, 3]}, "300 °C": {"r²SCAN+rVV10": 6, "range_over_the_functionals": [6, 7]}}, "in_r²SCAN+rVV10": {"geometry": {"about": "A bond here is a distance within 0.4 Å of the sum of two covalent radii, or 0.3 Å with H.", "binding": "No atom of it is within bonding distance of the surface. It accepts 1 hydrogen bond.", "hydrogen_bonds_ang": [{"surface O–H···N": 1.59}], "height_of_its_lowest_C_over_the_outermost_O_ang": 1.22, "its_most_changed_bonds_free_and_adsorbed_ang": {"N–H": [[1.036, 1.016]], "C–N": [[1.445, 1.456], [1.44, 1.447], [1.343, 1.336], [1.304, 1.308]], "C–C": [[1.379, 1.389], [1.508, 1.503], [1.431, 1.433], [1.495, 1.493]]}, "largest_move_in_the_slab_but_for_H_ang": {"O": 0.32}, "shortest_distance_to_its_periodic_images_ang": 6.28}, "parts_of_the_energy_eV": {"straining_the_slab": 0.33, "straining_the_adsorbate": 0.13, "between_its_periodic_images_without_the_slab": 0.0, "joining_the_two_in_those_shapes": -1.63}, "rVV10's_term_within_the_whole_eV": -0.4, "bader_charges_e": {"net_on_the_adsorbate's_atoms": 0.13, "at_its_closest_bonds_before_and_after": {"surface H (which had bonds to 1 O)": [0.62, 0.63], "adsorbate N (which had bonds to 2 C)": [-1.23, -1.26]}}, "dipole_of_the_free_adsorbate_debye": 1.37, "shift_of_the_vacuum_level_on_adsorption_eV": -0.74, "other_relaxed_structures": [{"binding": "No atom of it is within bonding distance of the surface. It accepts 2 hydrogen bonds.", "energy_from_the_same_zero_eV": -1.16}, {"binding": "No atom of it is within bonding distance of the surface, and it has no ordinary hydrogen bond.", "energy_from_the_same_zero_eV": -0.83}], "structure": {"about": "In Å, from the slab's nearest atom, with z along the outward normal.", "cell_ang": [[12.857, 0.0, 0.0], [-2.052, 12.692, 0.0], [0.0, 0.0, 32.0]], "adsorbate": ["C -1.20 -1.95 0.89", "N -1.02 -0.52 1.10", "C -2.04 0.19 1.53", "C -3.39 -0.42 1.75", "C -1.89 1.57 1.86", "C -0.70 2.22 2.14", "C -0.70 3.64 2.61", "N 0.49 1.62 2.01", "C 1.78 2.20 2.32", "H -0.24 -2.38 0.59", "H -1.93 -2.17 0.11", "H -1.52 -2.47 1.80", "H -3.68 -1.09 0.93", "H -3.38 -1.03 2.65", "H -4.16 0.34 1.87", "H -2.79 2.10 2.13", "H -0.17 4.27 1.90", "H -1.72 4.00 2.72", "H -0.19 3.73 3.58", "H 0.44 0.64 1.74", "H 1.86 3.20 1.91", "H 1.96 2.24 3.40", "H 2.55 1.58 1.86"], "nearest_atoms_of_the_slab": ["H 0.00 0.00 0.00", "H -2.52 2.74 0.05", "O 0.62 3.49 -0.34", "O 0.64 0.29 -0.75", "H 0.64 2.52 -0.35", "O -3.42 -1.14 -1.69", "O -4.99 -2.87 -0.36", "O 0.30 -4.25 -1.66", "O -2.93 3.28 -0.65", "O 4.36 0.41 -0.26", "O -0.93 -0.97 -2.54", "Si -4.70 -2.13 -1.79", "O -2.28 -4.42 -2.13", "H -4.77 -3.81 -0.31", "O 1.43 -1.88 -2.16", "H 4.04 -0.50 -0.24", "Si -2.40 -0.33 -2.66", "Si 0.58 -0.50 -2.15", "H -2.98 5.83 -0.19", "Si 1.33 -3.43 -2.61", "Si -0.95 -5.26 -1.76", "Si 0.78 4.23 -1.76", "O -6.01 -1.26 -2.13", "O -1.30 -5.98 -0.33", "O -2.27 1.21 -2.20"]}}, "orbital_levels_from_the_vacuum_eV": {"about": "A thin slab's edges differ from a thick crystal's, and may be those of either face. An empty level within 1.2 eV of the vacuum is left out.", "r²SCAN+rVV10": {"clean_slab_over_the_whole_zone": {"highest_filled": -8.31, "lowest_empty": -1.59}, "free_adsorbate": {"highest_filled": -4.46}, "with_the_adsorbate_on_the_mesh": {"highest_filled": -5.08, "lowest_empty": -1.57, "shares_of_those_on_the_adsorbate": [0.93, 0.95]}}, "HSE06": {"clean_slab_over_the_whole_zone": {"highest_filled": -9.17, "lowest_empty": -1.4}, "free_adsorbate": {"highest_filled": -4.92}, "with_the_adsorbate_on_the_mesh": {"highest_filled": -5.53, "lowest_empty": -1.22, "shares_of_those_on_the_adsorbate": [0.93, 0.95]}}}, "runs_below": "They are those on the slab with its adsorbate, and any that ran out of memory. The references' had like inputs, and are left out with their warnings. The first steps were stopped after six on purpose, which the DFT code can call a failure.", "run_times": ["run in the DFT code that needed more memory, 5 runs: 41 to 146 s each on 8 vCPUs (AMD EPYC).", "relaxations with a learned potential, and not DFT (135 atoms): 49 s on one shared H100.", "search for poses with the learned potential PET-MAD-S 1.6.0 and D3 (135 atoms): 1,601 s on 16 vCPUs (AMD EPYC).", "r²SCAN+rVV10 first steps from several poses in the DFT code, 4 runs (135 atoms): 260 to 503 s each on 8 vCPUs (AMD EPYC).", "r²SCAN+rVV10 relaxation, 7 runs (135 atoms): 180 to 514 s each on 8 vCPUs (AMD EPYC, Intel Xeon).", "r²SCAN+rVV10 single point, 4 runs (135 atoms): 66 to 143 s each on 16 vCPUs (AMD EPYC, Intel Xeon).", "rev-vdW-DF2 and RPBE single points, 2 runs (135 atoms): 66 to 73 s each on 8 vCPUs (AMD EPYC).", "HSE06 single point, 2 runs (135 atoms): 12 to 14 s each on one H200.", "ωB97M-V single point, 2 runs (135 atoms): 21 to 22 s each on one H200."]}